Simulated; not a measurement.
{"formula": "Sr2Cu3Zn", "space_group": "Fmmm", "property": "orbital make-up of the electronic states", "method": {"name": "r²SCAN, with Löwdin's projections of the states", "program": "our DFT code", "known_error": "In our tests on 61 crystals, our DFT code and VASP agreed within 0.05 eV on a centre and 1 point on a share nine times in ten, but another choice of orbitals often changes a share by 10 to 60% of itself, and typically moves a centre by 0.1 eV, or by 0.3 for an early metal's d and 0.7 for a metal's p."}, "notes": ["Our DFT code projects the states on free atoms' orbitals, made orthogonal by Löwdin's method, and our own script averages over energy, so counts and shares are approximate.", "A shell's centre is the mean energy of the middle 80% of its filled states, over all its element's atoms, and its marks are the means around their 10% and 90% points. Its count includes its share of the bonds, so a formally empty shell has one too.", "In our tests against measurement (in arXiv:1505.05245 and arXiv:2007.11150), r²SCAN put the d states of Zn and Cd 1.6 to 3.2 eV too high.", "Energies are from the Fermi level, and states are counted down to −12 eV, or −17 for Zn 3d. A shell may have gaps between its marks, so its centre is a mean and needn't be a level. Weight in a distant band can pull a mark far out, and the centre too.", "Densities of states are of both spins, and are converged to about 5%, except beside narrow peaks and in dips. Those at the Fermi level are averaged over about 0.1 eV, so beside a steep edge they take in its tail.", "The empty d shell of Sr is projected on for the shares, and not for the counts.", "The d shell of Sr is wide enough to take in part of the neighbours' states, so its weight at the Fermi level can be too high."], "caution": "Some of these results are doubtful; see the notes after them.", "values": {"filled_shells": {"Cu 3d": {"electrons_per_atom": 9.9, "centre_eV": -2.95, "lower_mark_eV": -3.5, "upper_mark_eV": -2.3}, "Zn 3d": {"electrons_per_atom": 10.0, "centre_eV": -7.54, "lower_mark_eV": -7.6, "upper_mark_eV": -7.5}}, "states_at_the_fermi_level_per_eV_per_atom": 0.51, "mean_states_per_eV_per_atom_in_ranges_from_the_fermi_level": {"−1.5 to 0 eV": 0.36, "−0.3 to 0 eV": 0.46, "0 to 0.3 eV": 0.49, "0 to 1.5 eV": 0.67}, "shares_at_the_fermi_level_percent": {"Sr 4d": 37, "Cu 3d": 7, "the rest": 56}, "states_at_the_fermi_level_per_eV_per_atom_of_its_element": {"Sr 4d": 0.57, "Cu 3d": 0.068, "Zn 3d": 0.006}}, "structure": {"cell": {"a": 8.665, "b": 8.567, "c": 14.786}, "sites": [["Sr", "8f", 0.25, 0.25, 0.25], ["Sr", "8g", 0.2472, 0, 0], ["Cu", "8i", 0, 0, 0.1651], ["Cu", "16m", 0, 0.2479, 0.0827], ["Zn", "8i", 0, 0, 0.3335]], "relaxed_in": "r²SCAN", "starting_structure": "a calculated one from the Alexandria database"}, "ground_state": {"method": "r²SCAN", "program": "our DFT code", "energy_above_hull_meV_per_atom": 52, "magnetic_order": "none"}, "notes_on_the_results": {"notes": ["Within 1.5 eV of the Fermi level the density of states, per eV and atom and averaged over about 0.1 eV, is highest (0.82) at +1.40 eV. Within 1.5 eV of the Fermi level it is lowest (0.27) at −0.70 eV.", "The rest of the states lies in shells that aren't named, such as most elements' outer s, or in no orbital, as between the atoms. At the Fermi level it is so large that the named shells are a poor description. Most metals' empty p shells aren't projected on, so their neighbours' counts and shares take in part of that weight."]}, "run_times": {"this_property": ["Our DFT code, r²SCAN single point with density of states, 2 runs (12 atoms, 7×7×7 k-mesh, 12×12×12 k-mesh for the density of states): 87 s to 1.8 min each on 16 vCPUs (Intel Xeon).", "Of these, the runs added for the analysis of the shells (methods run: r²SCAN) used 28 vCPU-minutes.", "Of these, the runs added for the analysis of the Fermi level (methods run: r²SCAN) used 23 vCPU-minutes.", "A calculation may also rest on runs that weren't added for it."]}}